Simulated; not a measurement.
{"formula": "Sc2FeB6", "space_group": "Pbam", "property": "magnetic ground state among collinear orders", "method": {"name": "r²SCAN", "program": "dft", "known_error": "On metals of V to Ni other than oxides and halides in our tests, it told rightly whether a magnet has a net moment or is an antiferromagnet in 82 of 96, made strong magnets' net moments 14% too large on average, and gave moments to 13 of 22 that have no magnetic order. Its competing phases and elements may have used any of our builds. Put on one zero, their energies agreed within 0.13 meV per atom in nine of ten, but about one magnetic run in fifty ended in another state."}, "structure": {"cell": {"a": 8.778, "b": 11.078, "c": 3.333}, "sites": [["Sc", "4g", 0.0567, 0.1289, 0], ["Sc", "4g", 0.1796, 0.415, 0], ["Fe", "4g", 0.1393, 0.6803, 0], ["B", "4h", 0.0178, 0.2881, 0.5], ["B", "4h", 0.0538, 0.5663, 0.5], ["B", "4h", 0.1037, 0.9717, 0.5], ["B", "4h", 0.1308, 0.816, 0.5], ["B", "4h", 0.2077, 0.2356, 0.5], ["B", "4h", 0.2492, 0.5805, 0.5]], "relaxed_in": "r²SCAN", "starting_structure": "a calculated one from the Open Quantum Materials Database"}, "values": {"magnetic_order": "none", "kind_of_order_is_decided_in_this_method": true, "net_moment_μB_per_formula_unit": 0.0}, "ground_state": {"method": "r²SCAN", "program": "dft", "energy_above_hull_meV_per_atom": 0}, "notes_on_the_results": {"notes": ["No lower state came from starting with parallel or opposed spins."]}}